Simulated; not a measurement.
{"formula": "Zn2MnBr6", "space_group": "Ibam", "property": "orbital make-up of the electronic states", "method": {"name": "r²SCAN+U+rVV10 (U = 1.7 eV on Mn), with Löwdin's projections of the states", "program": "our DFT code", "known_error": "In our tests on eleven compounds of Cr to Ni, VASP's U, which acts on other orbitals than our DFT code's, gave the d states 1 to 9 points more of the valence edge, in one made the lowest empty state another band's, and moved the d states' centre up by up to 0.4 eV and the anion's p down by up to 0.6 in the five where those were compared, while another choice of orbitals often changes a share by 10 to 60% of itself."}, "notes": ["Our DFT code projects the states on free atoms' orbitals, made orthogonal by Löwdin's method, and our own script averages over energy, so counts and shares are approximate.", "A shell's centre is the mean energy of the middle 80% of its filled states, over all its element's atoms, and its marks are the means around their 10% and 90% points. Its count includes its share of the bonds, so a formally empty shell has one too.", "In our tests against measurement (in arXiv:1505.05245 and arXiv:2007.11150), r²SCAN put the d states of Zn and Cd 1.6 to 3.2 eV too high.", "Energies are from the valence-band top, and states are counted down to −12 eV, or −17 for Zn 3d and Br 4p. A shell may have gaps between its marks, so its centre is a mean and needn't be a level. Weight in a distant band can pull a mark far out, and the centre too.", "The U lowers the filled states of the shell that it acts on and raises the empty ones, so these figures depend on its size.", "The shares of the highest filled and the lowest empty state are means over any states that are degenerate with them. Those within 0.3 eV can differ, since a flatter band nearby can outweigh that state.", "These states are calculated without spin–orbit coupling, which would split Br 4p.", "The remaining notes are on the crystal's structure and ground state.", "In our tests on five chlorides and bromides, the gap in r²SCAN with a U was up to 1.5 eV too narrow.", "r²SCAN+U+rVV10 can choose the wrong magnetic order, or give one to a crystal that really has none."], "caution": "Some of these results are doubtful; see the notes after them.", "structure": {"cell": {"a": 6.441, "b": 13.471, "c": 12.701}, "sites": [["Zn", "8j", 0.1168, 0.1787, 0], ["Mn", "4a", 0, 0, 0.25], ["Br", "8j", 0.247, 0.3485, 0], ["Br", "16k", 0.2366, 0.3922, 0.3428]], "relaxed_in": "r²SCAN+U+rVV10 (U = 1.7 eV on Mn)", "starting_structure": "a calculated one from the Alexandria database"}, "values": {"filled_shells": {"Zn 3d": {"electrons_per_atom": 10.0, "centre_eV": -5.62, "lower_mark_eV": -5.8, "upper_mark_eV": -5.0}, "Mn 3d": {"electrons_per_atom": 5.2, "centre_eV": -2.85, "lower_mark_eV": -3.7, "upper_mark_eV": -0.7}, "Br 4p": {"electrons_per_atom": 5.6, "centre_eV": -1.62, "lower_mark_eV": -3.9, "upper_mark_eV": -0.4}}, "shares_within_0.3_eV_of_the_valence_band_top_percent": {"Br 4p": 83, "Mn 3d": 14, "Zn 3d": 2, "the rest": 1}, "shares_within_0.3_eV_of_the_conduction_band_bottom_percent": {"Br 4p": 19, "Mn 3d": 7, "the rest": 74}, "shares_of_the_highest_filled_state_percent": {"Br 4p": 82, "Mn 3d": 14, "Zn 3d": 2, "the rest": 2}, "shares_of_the_lowest_empty_state_percent": {"Br 4p": 18, "Mn 3d": 2, "the rest": 80}}, "ground_state": {"method": "r²SCAN+U+rVV10", "program": "our DFT code", "energy_above_hull_meV_per_atom": 50, "magnetic_order": "antiferromagnetic"}, "notes_on_the_results": {"notes": ["The rest of the states lies in shells that aren't named, such as most elements' outer s, or in no orbital, as between the atoms. At the conduction-band bottom it is so large that the named shells are a poor description. Most metals' empty p shells aren't projected on, so their neighbours' counts and shares take in part of that weight.", "The remaining notes are on the crystal's structure and ground state.", "The crystal's relaxation moved far from the starting structure.", "The crystal's relaxation began in space group C2/c with 18 atoms in the primitive cell, and ended within 0.03 Å of the higher symmetry of space group Ibam."]}, "run_times": {"this_property": ["Our DFT code, r²SCAN+U+rVV10 single point with density of states (18 atoms, 45 k-points, 360-point k-mesh for the density of states, spin-polarised): 2.2 min on 16 vCPUs (AMD EPYC)."]}}